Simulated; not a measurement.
{"formula": "Sc2Ti2O5Se2", "space_group": "I4/mmm", "property": "spin–orbit splittings at the band edges", "method": {"name": "r²SCAN with spin–orbit coupling", "program": "dft", "known_error": "In our tests on 11 semiconductors with no atom heavier than tellurium, r²SCAN's split-off energies were typically 5% under the measured ones (in Carrier and Wei, arXiv:cond-mat/0403409), while its gaps are usually too narrow, and its spin splittings have had only one test against measurement (Sakano et al., arXiv:1205.3005)."}, "notes": ["The bands, and so the gap, were made self-consistent with spin–orbit coupling, with no atom moved.", "The crystal has an inversion, which with time reversal keeps every level twofold, so no band's spins are split."], "values": {"r²SCAN_gap_without_the_coupling_eV": 0.59, "r²SCAN_gap_with_the_coupling_eV": 0.47, "valence_top_at": "Γ", "conduction_bottom_at": "Γ", "valence_spin_splitting_meV": 0, "valence_spin_splitting_coefficient_α_eV_Å": 0, "conduction_spin_splitting_meV": 0, "conduction_spin_splitting_coefficient_α_eV_Å": 0}, "structure": {"cell": {"a": 3.654, "c": 25.48}, "sites": [["Sc", "4e", 0, 0, 0.3531], ["Ti", "4e", 0, 0, 0.0709], ["O", "2a", 0, 0, 0], ["O", "8g", 0, 0.5, 0.0921], ["Se", "4e", 0, 0, 0.1924]], "relaxed_in": "r²SCAN", "starting_structure": "a calculated one from the Alexandria database"}, "ground_state": {"method": "r²SCAN", "program": "dft", "energy_above_hull_meV_per_atom": 72, "magnetic_order": "none"}, "notes_on_the_results": {"notes": ["Without the coupling, neither edge is a threefold level that lies clear of the other bands, so no split-off energy is given.", "The remaining notes are on the crystal's structure and ground state.", "At its size, the gap in r²SCAN is typically 20 to 40% too narrow, by our tests, and can be under half the real one."]}, "run_times": {"this_property": ["r²SCAN+SOC single point with band energies (11 atoms, 128 k-points, with a search for the band edges over many further k-points): 14 s on 16 vCPUs (AMD EPYC)."]}}